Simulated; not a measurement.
{"formula": "Zr5CoPb3", "space_group": "P6_3/mcm", "property": "magnetocrystalline anisotropy and orbital moments", "method": {"name": "r²SCAN with spin–orbit coupling, in the projected form, by second variation, summed by tetrahedra, without the spins' canting", "program": "dft", "known_error": "On 20 ferromagnetic metals in our tests, given their measured structures and orders, it had the measured easy direction for 16 and the anisotropy constant within a factor of two for 10, but another order can reverse its sign. r²SCAN has no unique form for spins that can tilt. On 60 random magnets with small cells, in the DFT code but with smearing, older PAW data and coarser k-meshes, the spin–orbit part in its multicollinear form, which we trust less, differed from the projected form's by a median of 21%, and had the other sign for 6."}, "notes": ["The anisotropy is for 0 K, and includes the dipolar energy. We haven't tested the orbital moments against measurements.", "An element's sites are numbered as they come in the structure.", "The remaining notes are on the crystal's structure and ground state.", "r²SCAN can give a metal moments that are too large, or that the real one lacks, and can choose the wrong order."], "caution": "Some of these results are doubtful; see the notes after them.", "structure": {"cell": {"a": 8.772, "c": 5.904}, "sites": [["Zr", "4d", "1/3", "2/3", 0], ["Zr", "6g", 0.2448, 0, 0.25], ["Co", "2b", 0, 0, 0], ["Pb", "6g", 0.6054, 0, 0.25]], "relaxed_in": "r²SCAN", "starting_structure": "a calculated one from the Open Quantum Materials Database"}, "values": {"anisotropy_constant_MJ_per_m3": 0.0054, "anisotropy_energy_meV_per_magnetic_atom": 0.0066, "easy_axis": "c", "direction_is_clear_of_the_k_point_error": false, "orbital_moments_μB": {"spins along c": {"Zr1": -0.014, "Zr2": 0.0, "Co": 0.081, "Pb": 0.004}, "spins along a": {"Zr1": -0.001, "Zr2": -0.006, "Co": 0.068, "Pb": 0.006}}}, "ground_state": {"method": "r²SCAN", "program": "dft", "energy_above_hull_meV_per_atom": 0, "magnetic_order": "ferromagnetic"}, "notes_on_the_results": {"notes": ["Spin–orbit coupling is added to the collinear state by second variation. In r²SCAN the spin moments within atomic spheres are Zr2 −0.14, Co 1.43 μB.", "The easy axis comes out as c. Spins at right angles to it, along a, cost 0.007 meV per magnetic atom more, so K = 0.0054 MJ/m³, to within about 0.0333 from the k-points and how they are summed. K is too near its error, so which direction is easier isn't settled.", "In meV per magnetic atom, the energy along a less that along c is made of +0.055 from spin–orbit coupling in second variation with smearing, −0.058 from removing the smearing and +0.010 from the dipolar fields between the atoms (without a sample's shape). Half the change in each element's spin–orbit energy is Zr +0.166, Co +0.063, Pb +0.059. That splits what two elements cause together equally between them, and would add up to the first part if second order were exact. Here the shares add up to +0.289, which is far from it, so they are at best a rough guide to which element causes the anisotropy.", "Orbital moments are means over a site's atoms, projected on orthogonalised (Löwdin) atomic orbitals, in second variation, and positive where parallel to the atom's spin.", "The elements' parts add up to far more than the first part, as second order isn't enough, so second variation may be far off a self-consistent result.", "The dipolar part is summed over the spin density of the run without spin–orbit coupling. It leaves out each atom's field on itself, taking an atom to be all the points that lie nearest to it. With touching spheres as the atoms, it would be +0.011 meV per magnetic atom, in place of +0.010.", "In its projected form, r²SCAN sees the spin density only along the direction that is being tested, so a tilt of the spins away from that direction has no exchange field. Symmetry lets the spins cant when they lie along some of these directions. The projected form leaves out the energy of that canting, which can exceed the whole anisotropy, and reverse its sign.", "By the DFT code's own check, second variation's spin–orbit part may be off even in sign, through terms of higher order in the coupling or too coarse a k-mesh.", "The finest k-mesh has 1,400 points. The directions' energies are summed on it by tetrahedra, which have no smearing but converge more slowly with the k-mesh. The density, the spin and orbital moments and the elements' shares have a Gaussian smearing of 0.1 eV. The PAW data and the cutoff, of 561 eV, are the defaults of the DFT code."]}, "run_times": {"this_property": ["r²SCAN single point (18 atoms, 175 k-points, spin-polarised): 78 s on 8 vCPUs (Intel Xeon).", "NumPy and SciPy, dipolar sum over the spin density: 24 s on 8 vCPUs (Intel Xeon).", "r²SCAN single point with force-theorem magnetic anisotropy, continued from the converged state (18 atoms, 175 k-points, 1,400-point k-mesh for the non-self-consistent bands, spin-polarised): 8.8 min on 8 vCPUs (Intel Xeon).", "Together these used 84 vCPU-minutes."]}}